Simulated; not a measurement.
{"title": "On α-cristobalite SiO₂(101) with 4.9 F per nm², one Si atom takes 1 Me₂amd in exchange for the surface's halide", "sort": "ligand exchange", "process": "A model of a step in thermal atomic layer etching. Materials and reagents are varied systematically, so this pair needn't be a known or workable etch.", "surface": "α-cristobalite SiO₂(101) with 4.9 F per nm². The reacting atom is one of the top Si atoms, chosen for its bonds to F. It starts with 3 O and 1 F as neighbours, of which 1 F is terminal.", "notation": "Each energy is that of its equation's right side less the left, so it's negative where energy is released. What isn't in square brackets is a gas. Me₂amd is N,N'-dimethylacetamidinate.", "series": [{"series": "On fluorides and fluorinated surfaces, a metal atom takes 1 Me₂amd in exchange for the surface's halide", "what_changes": "the surface", "here": "α-cristobalite SiO₂(101) with 4.9 F per nm²"}, {"series": "On α-cristobalite SiO₂(101) with 4.9 F per nm², one Si atom takes 1 of an anionic ligand in exchange for the surface's halide", "what_changes": "the ligand", "here": "Me₂amd"}], "method": {"slab": "The slab was cut from the bulk crystal, with two sheets of tetrahedra. Its lowest layers are held at the bulk's places, and their cut bonds are capped with H. Its top was annealed with the learned potential PET-MAD-S 1.6, and r²SCAN+rVV10 then chose among several forms. For this record DFT relaxed all but the 40 held atoms of the slab's 104 (Si₃₂H₈O₅₆F₈), in a periodic cell of 12.86 by 12.86 Å at 99° (1.63 nm²) that is 27.5 Å high.", "dft": "Plane-wave PAW DFT in our DFT code, with a cutoff of 570 eV (around which the plane waves fade out), the Γ point alone, Gaussian smearing of 0.02 eV and a dipole correction. Each gas is one molecule in a box, at the same cutoff. Structures were converged on r²SCAN+rVV10's own forces, to 0.03 eV/Å unless a doubt says otherwise, by our optimiser, in which a learned potential only chooses the next point. Each energy is then a single point with a search for lower electronic states, magnetic ones included. The values in HSE06-D3(BJ), rev-vdW-DF2, RPBE and ωB97M-V are such single points on r²SCAN+rVV10's structures, and not those methods' own minima or saddles. RPBE has no dispersion term, so can put a state that dispersion binds, as it does a large adsorbed molecule, far too high.", "search": "Each changed surface was searched with the potential PET-MAD-S 1.6, learned from r²SCAN without spin, with D3(BJ) added, in 144 relaxations from random starts, short hot dynamics, ligands placed anew and hops of anions. Only forms in which every ligand is whole and bonded to the reacting atom, and no other metal atom has moved by over 1.6 Å, were counted. Molecules' shapes and spins were searched with the learned potential OrbMol-v2. DFT relaxed the lowest one or few of each, and its own lowest is given. A lower form may exist."}, "known_errors": ["This sort missed our check against the temperatures at which chlorosilanes and TiCl₄ begin to etch fluoride powders, which tests only an order. Over 17 cases, the energy of an atom's whole removal from one flat face in r²SCAN+rVV10 put 28 of 38 like pairs (74%) in the measured order, where the mark was 75% and chance gives 50%. Those cases rest on seven slabs, and no other ligand or sort of surface was tested.", "A search with twice the effort and another seed led DFT to a form of one of the changed surfaces over 0.1 eV lower in 11 of 46 repeated cases (by up to 1.33 eV). Those repeats were made without any deeper search. On halides, slabs with 1.5 to 2.1 times the atoms changed 12 cases' energies by 0.076 eV on average (2.1% of their mean size), and by at most 0.22. VASP, on the same structures and where it found the same total moments, changed 26 cases' energies by 0.035 eV on average (1.3% of their mean size), and by at most 0.18. A finer k-mesh changed 24 cases' energies by 0.007 eV on average (0.2% of their mean size), and by at most 0.08.", "With two or more ligands on the atom, one search alone can miss a far lower form. ", "Molecules and crystals passed our check of the changes between like cases, against measured or tabulated enthalpies, which include the vibrations that these energies lack. r²SCAN+rVV10's mean errors, with their shares of the enthalpies' mean size, were 0.17 eV (5%) for 19 sublimations of halides, 0.10 eV (9%) for 13 gaseous dimers and adducts, 0.31 eV (33%) for 9 gas reactions that each exchange two to four F for Cl (half of it from InF₃ alone) and 0.33 eV (35%) for 4 reactions that form gaseous acetylacetonates. In the first two groups its values mostly lie above the enthalpies. On r²SCAN+rVV10's structures the four shares were 4, 8, 50 and 52% in HSE06-D3(BJ); 11, 10, 39 and 46% in rev-vdW-DF2; 43, 42, 41 and 53% in RPBE; 4, 5, 35 and 24% in ωB97M-V.", "Energies are electronic ones, extrapolated to no smearing, with no zero-point, thermal or entropy terms and no spin–orbit coupling. They hold for this slab and coverage, and the slab's size wasn't varied for this case.", "These are differences between minima. No barrier was calculated, nor any decomposition of the ligands, and each gas is the one written molecule, though some would condense or form larger ones."], "values": [{"quantity": "energy to take up the last ligand from its acid", "definition": "[the starting surface] + H(Me₂amd) → [the surface with 1 Me₂amd on its Si atom and 1 F fewer] + HF", "eV": {"r²SCAN+rVV10": 0.78, "HSE06-D3(BJ)": 0.61, "rev-vdW-DF2": 0.72, "RPBE": 1.35, "ωB97M-V": 0.65}, "agreement": "The 4 methods with dispersion agree on the sign, and span 0.17 eV, or 22% of r²SCAN+rVV10's value. RPBE, without dispersion, has the same sign as r²SCAN+rVV10."}], "states": {"about": "All of these are r²SCAN+rVV10's, unless a key names another method. An atom's number is its place in the cell, and a bonded neighbour is any atom within about 1.3 times the sum of the covalent radii. A slab's gap and edges are those of the whole thin slab at its k-points, surface states and underside included, so they aren't the material's own. The dipole is the whole cell's, and is positive where its positive end is on top. Numbers differ from state to state. Positions are those of the reacting atom, its ligands and their bonded neighbours, or of the atoms around a vacancy, with the vacuum along +z.", "each": [{"state": "the starting surface", "formula": "Si₃₂H₈O₅₆F₈", "bonded_neighbours_Å": {"Si82": "F102 1.57, O86 1.61, O80 1.61, O58 1.62"}, "bonds_that_tie_it_to_the_surface_Å": {"Si82": [1.61, 1.61, 1.62]}, "bader_charges_e": {"Si82": 3.37}, "gap_eV": {"r²SCAN+rVV10": 7.07, "HSE06-D3(BJ)": 8.23}, "band_edges_from_the_vacuum_eV": {"r²SCAN+rVV10": {"highest_filled": -9.39, "lowest_empty": -2.32}, "HSE06-D3(BJ)": {"highest_filled": -10.29, "lowest_empty": -2.06}}, "dipole_e_Å": -1.07, "positions_Å": "O58 3.66 1.54 11.73; O80 2.19 3.58 12.39; Si82 3.50 2.74 12.79; O86 4.80 3.69 12.83; F102 3.30 2.15 14.23"}, {"state": "the surface with 1 Me₂amd on its Si atom and 1 F fewer", "formula": "Si₃₂C₄H₁₇N₂O₅₆F₇", "other_starts_relaxed_by_dft_lie_higher_by_eV": [0.07, 0.11, 0.19], "bonded_neighbours_Å": {"Si82": "O86 1.62, O80 1.62, O58 1.65, N104 1.72"}, "bonds_that_tie_it_to_the_surface_Å": {"Si82": [1.62, 1.62, 1.65]}, "ligands'_bonds_to_metal_atoms_Å": ["Me₂amd: N104–Si82 1.72"], "rise_from_its_starting_place_Å": 0.13, "bader_charges_e": {"Si82": 3.32, "N104": -1.6, "N108": -1.31, "sum over the ligands": -0.74}, "gap_eV": {"r²SCAN+rVV10": 4.14, "HSE06-D3(BJ)": 5.01}, "band_edges_from_the_vacuum_eV": {"r²SCAN+rVV10": {"highest_filled": -5.68, "lowest_empty": -1.54}, "HSE06-D3(BJ)": {"highest_filled": -6.29, "lowest_empty": -1.28}}, "dipole_e_Å": -0.35, "positions_Å": "O58 3.72 1.54 11.91; O80 2.39 3.72 12.25; Si82 3.58 2.84 12.92; O86 5.01 3.58 12.84; N104 3.14 2.21 14.46; C105 2.91 0.82 14.79; C106 2.97 3.23 15.39; C107 2.53 2.86 16.77; N108 3.20 4.39 14.91; C109 3.09 5.62 15.64; H110 2.81 0.26 13.87; H111 1.98 0.69 15.35; H112 3.73 0.38 15.37; H113 2.56 3.71 17.44; H114 3.15 2.06 17.17; H115 1.50 2.48 16.74; H116 2.33 6.26 15.18; H117 2.82 5.50 16.70; H118 4.04 6.16 15.59"}, {"state": "H(Me₂amd)", "formula": "C₄H₁₀N₂", "other_starts_relaxed_by_dft_lie_higher_by_eV": [0.05], "bonded_neighbours_Å": {"H1": "N2 1.00"}, "bader_charges_e": {"H1": 0.39, "N6": -1.24}}, {"state": "HF", "formula": "HF", "bonded_neighbours_Å": {"H1": "F2 0.92"}, "bader_charges_e": {"H1": 0.72, "F2": -0.72}}]}, "run_times": ["r²SCAN+rVV10 relaxation in our DFT code, with the learned potential PET-MAD choosing the steps, 5 runs (104 to 118 atoms): 38 to 221 s each on 16 vCPUs (AMD EPYC, Intel Xeon).", "r²SCAN+rVV10 single point in our DFT code, with a search for lower electronic states, 5 runs (104 to 118 atoms): 71 to 118 s each on 16 vCPUs (AMD EPYC, Intel Xeon).", "search for low forms with the learned potential PET-MAD and D3(BJ) (104 atoms): 2,280 s on 32 vCPUs (AMD EPYC).", "rev-vdW-DF2 single point in our DFT code, with a search for lower electronic states, 2 runs (104 to 118 atoms): 32 to 104 s each on 16 vCPUs (AMD EPYC, Intel Xeon).", "RPBE single point in our DFT code, with a search for lower electronic states, 2 runs (104 to 118 atoms): 24 to 113 s each on 16 vCPUs (AMD EPYC, Intel Xeon).", "HSE06-D3(BJ) single point in our DFT code, with a search for lower electronic states, 2 runs (104 to 118 atoms): 127 to 411 s each on 16 vCPUs (AMD EPYC, Intel Xeon).", "ωB97M-V single point in our DFT code, with a search for lower electronic states, 2 runs (104 to 118 atoms): 360 to 624 s each on 16 vCPUs (AMD EPYC).", "search for low forms with the learned potential PET-MAD and D3(BJ) (118 atoms): 2,110 s on 16 vCPUs (AMD EPYC).", "search for a molecule's low forms with the learned potential OrbMol-v2, 2 runs (2 to 16 atoms): 16 to 80 s each on 8 vCPUs (AMD EPYC).", "r²SCAN+rVV10 relaxation of a molecule in our DFT code, with the learned potential OrbMol-v2 choosing the steps, 3 runs (2 to 16 atoms): 12 to 30 s each on 16 vCPUs (AMD EPYC).", "r²SCAN+rVV10 single point of a molecule in our DFT code, with a search for lower electronic states, 3 runs (2 to 16 atoms): 32 to 47 s each on 8 vCPUs (AMD EPYC).", "rev-vdW-DF2 single point of a molecule in our DFT code, with a search for lower electronic states, 2 runs (2 to 16 atoms): 18 to 47 s each on 8 vCPUs (AMD EPYC).", "RPBE single point of a molecule in our DFT code, with a search for lower electronic states, 2 runs (2 to 16 atoms): 9 to 29 s each on 8 vCPUs (AMD EPYC).", "HSE06-D3(BJ) single point of a molecule in our DFT code, with a search for lower electronic states (16 atoms): 27 s on 16 vCPUs (AMD EPYC).", "ωB97M-V single point of a molecule in our DFT code, with a search for lower electronic states (16 atoms): 129 s on 16 vCPUs (AMD EPYC).", "HSE06-D3(BJ) single point of a molecule in our DFT code, with a search for lower electronic states (2 atoms): 19 s on 8 vCPUs (AMD EPYC).", "ωB97M-V single point of a molecule in our DFT code, with a search for lower electronic states (2 atoms): 66 s on 8 vCPUs (AMD EPYC)."]}